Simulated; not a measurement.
{"material": "amorphous SiO₂/largely crystalline HfO₂ with an oxide layer of 50% Nb and 50% Tm", "family": "dipole layers between amorphous silica and largely crystalline hafnia", "design": {"dopant": "Tm", "codopant": "Nb", "share": 50}, "added_cations_1e14_per_cm2": {"Nb": 3.63, "Tm": 3.63}, "method": "Learned potentials made this structure. NEP89 quenched the two films, and PET-MAD relaxed them, and then, with every mass set to 25 u, melted the middle of the stack at 5000 K, held it at 3200 K for 4.5 ps, cooled it to 1400 K in 9 ps and then to 100 K, and relaxed it. r²SCAN in our DFT code at 500 eV (PAW, Γ point, dipole correction) then relaxed it for up to 12 steps, towards 0.12 eV/Å. Atoms tagged 0 stayed where the potentials put them, and those tagged 2 moved as one body. The undoped stacks' and crystalline oxides' values were calculated beforehand in our DFT code, with the same PAW files. A threshold shift is the vacuum step of a blank, which is the same stack with a layer of HfO₂, less this stack's. The learned potential is poor for open 4f shells, so it melted Lu in place of Tm, and only the DFT relaxation tells the two apart. There Tm is trivalent, with its 4f electrons held in the core, so their levels are left out of the gap.", "check_against_measurements": "This method missed its check: for six elements, differences between mean shifts were 0.32 V off, where 0.25 was allowed and predicting no change gives 0.44. That supports a large change's direction, and not its size. The other quantities are unchecked. No measured shift was compared for Nb. No measured shift was compared for Tm.", "limits": "There is no silicon channel, gate metal or fixed charge, and the layer was put at the interface by hand. The potentials have no explicit long-range electrostatics. PET-MAD's energies favour large dipoles more than r²SCAN's do, so it probably exaggerates differences between layers. The slab's free faces can set its gap. The melt's height is fixed by an assumed volume for each oxide, which the added thickness mostly repeats.", "note": "This is one small glass. Its step scatters from glass to glass by 0.6 to 1.2 V, depending on the layer, so only the mean of many is a prediction. A state's shares are as our DFT code divides it among the atoms, and another division would give other shares.", "caution": "Some of these results are doubtful; see the notes after them.", "zero_of_the_shifts": "The blank only adds HfO₂ to HfO₂, which should shift nothing, yet its vacuum step lies 0.26 ± 0.05 V from that of the stack with no layer, for an unknown cause. So the zero of these shifts is unsure by about that much, and those from the blank were mostly more negative than the measured ones. This layer's mean shift is negative from the blank and positive from the stack with no layer, so the calculation doesn't show which way it moves a threshold.", "threshold_shift_of_all_cells_V": {"mean": -0.153, "standard_error": 0.073, "cells": 128, "mean_from_the_stack_with_no_layer": 0.112}, "r2SCAN": {"vacuum_step_hafnia_less_silica_eV": -1.443, "slab_gap_eV": 3.08, "highest_filled_state_shares": {"O": 0.95, "Si": 0.0, "Hf": 0.05, "Nb": 0.0, "Tm": 0.0}, "lowest_empty_state_shares": {"O": 0.32, "Si": 0.0, "Hf": 0.05, "Nb": 0.62, "Tm": 0.01}, "threshold_shift_V": -0.481, "largest_force_left_eV_per_angstrom": 1.016, "dopants": {"Nb": {"effective_coordination_number": 4.34, "oxygen_bond_angstrom": 1.899, "share_of_its_oxygens_on_Si": 0.25, "share_of_its_oxygens_on_Hf": 0.5}, "Tm": {"effective_coordination_number": 5.14, "oxygen_bond_angstrom": 2.21, "share_of_its_oxygens_on_Si": 0.7, "share_of_its_oxygens_on_Hf": 0.3}}, "Si_O_Si_bridges": 39, "oxygens_on_one_Si": 18, "O_O_bonds": 0}, "structure_from_the_learned_potentials": {"cell_angstrom": [10.5, 10.5, 30.0], "elements": "O O O O O Si O Si O O O O Si O Si O Si O Si O O O O Si O Si Si Si O Si O O O Si O Si Si O Si Si O O Si O O Si O Si O O O O O O O Si Si O O O O Si O O O O O O Si O O Si O O O O Hf O Hf Hf Hf Hf O O O O O O O Hf O O O O O O Hf O Hf Hf O O O O O O Hf O O O O Hf O Hf O O O Hf O Hf O O O O Hf O O O O O Hf Hf Hf O O Hf Hf O O Hf O Hf Hf Hf O O Nb Tm O Nb Tm O O O O O Nb Nb O O O O O O Tm O O Tm", "tags": "111010001010100110011111111010010001111111010010001100111010000001000010112111222221212221211121221211112122112121212222221122122212111112112112111111111111111111111111", "positions_angstrom": [[3.603, 2.155, 9.868], [5.208, 8.302, 10.356], [4.676, 6.356, 11.927], [7.817, 4.798, 8.258], [0.223, 3.491, 12.686], [1.522, 1.25, 6.507], [5.402, 3.393, 8.001], [4.64, 0.647, 6.638], [7.563, 1.498, 11.201], [2.52, 8.545, 5.687], [4.025, 4.637, 10.054], [1.077, 5.396, 6.988], [4.25, 0.701, 9.646], [9.558, 6.74, 8.219], [8.636, 4.002, 7.102], [9.234, 1.044, 9.212], [2.83, 1.721, 16.093], [3.071, 0.876, 6.393], [10.462, 2.067, 8.861], [5.364, 3.047, 11.643], [1.077, 1.106, 12.427], [7.48, 6.946, 9.752], [9.027, 4.702, 16.766], [8.596, 3.424, 15.875], [9.571, 0.529, 13.948], [10.158, 7.924, 14.117], [6.065, 1.564, 11.847], [1.106, 8.886, 6.405], [7.142, 3.049, 16.533], [4.436, 5.568, 6.006], [0.708, 10.421, 5.944], [0.624, 2.646, 10.209], [4.964, 9.688, 6.005], [10.241, 6.297, 6.8], [1.336, 2.779, 5.902], [10.391, 10.438, 12.707], [3.964, 7.761, 11.284], [9.557, 10.23, 11.372], [3.929, 3.3, 10.961], [8.422, 0.352, 10.417], [2.71, 7.725, 10.227], [9.218, 5.184, 10.524], [2.011, 4.146, 6.534], [7.497, 9.59, 10.003], [1.316, 8.785, 8.031], [4.153, 4.334, 8.486], [2.653, 3.233, 11.945], [5.995, 3.208, 6.477], [0.04, 7.7, 6.022], [4.352, 5.691, 7.627], [1.219, 4.192, 15.841], [0.451, 8.957, 13.089], [7.597, 3.036, 6.371], [9.241, 5.176, 6.133], [2.993, 10.196, 9.625], [1.16, 2.625, 11.717], [6.829, 8.199, 10.509], [9.753, 3.099, 7.843], [6.031, 1.343, 13.411], [5.626, 4.54, 5.612], [3.855, 8.33, 7.926], [4.02, 8.399, 6.296], [4.667, 7.1, 5.56], [5.421, 1.825, 5.873], [1.115, 1.322, 8.052], [5.202, 0.505, 10.943], [2.792, 3.655, 7.887], [5.012, 0.698, 8.223], [2.661, 8.774, 8.948], [3.067, 4.83, 5.492], [3.641, 8.484, 12.693], [8.626, 5.834, 9.188], [9.721, 2.333, 16.432], [6.93, 6.086, 18.428], [2.281, 2.04, 24.506], [4.117, 5.604, 18.764], [4.296, 9.332, 20.422], [8.847, 8.469, 20.019], [7.531, 8.437, 24.079], [2.279, 5.851, 22.984], [0.53, 8.438, 24.082], [0.531, 3.187, 24.082], [7.531, 6.964, 22.691], [9.401, 0.339, 20.774], [0.53, 9.689, 22.497], [5.09, 7.325, 14.964], [0.531, 1.716, 22.692], [5.782, 7.292, 24.506], [0.531, 4.439, 22.499], [7.516, 6.894, 20.292], [9.278, 9.731, 24.453], [7.028, 5.47, 13.413], [2.176, 5.6, 20.729], [6.644, 0.209, 15.79], [9.28, 2.04, 24.505], [3.491, 2.794, 20.3], [4.031, 8.437, 24.083], [7.53, 1.715, 22.691], [5.197, 9.928, 17.418], [5.78, 5.851, 22.984], [6.819, 10.394, 18.427], [2.468, 8.302, 20.294], [9.208, 3.847, 19.161], [6.175, 8.422, 20.392], [2.28, 7.291, 24.508], [9.492, 9.761, 16.855], [5.78, 0.602, 22.981], [9.28, 7.29, 24.507], [4.445, 8.162, 18.304], [2.067, 0.298, 20.879], [4.028, 4.437, 22.5], [0.446, 9.54, 20.274], [7.53, 9.688, 22.496], [7.484, 4.148, 18.316], [4.028, 9.687, 22.498], [0.905, 8.12, 18.299], [2.278, 9.732, 24.456], [2.28, 0.602, 22.982], [0.531, 6.965, 22.693], [9.28, 0.602, 22.98], [5.78, 2.041, 24.506], [5.78, 4.483, 24.458], [3.974, 0.14, 18.895], [5.894, 5.828, 20.948], [7.53, 3.187, 24.082], [4.031, 1.715, 22.693], [0.894, 5.403, 18.545], [4.03, 6.964, 22.695], [7.528, 4.438, 22.499], [2.277, 4.482, 24.459], [0.322, 4.632, 20.409], [9.281, 5.852, 22.983], [7.514, 10.085, 20.288], [0.886, 2.898, 19.52], [2.993, 6.484, 16.675], [2.433, 1.557, 19.347], [4.562, 4.397, 20.312], [9.28, 4.48, 24.455], [9.252, 5.87, 20.854], [5.183, 6.596, 17.148], [5.781, 9.733, 24.455], [2.423, 6.752, 18.955], [0.32, 3.655, 17.627], [4.03, 3.187, 24.083], [4.904, 4.788, 16.16], [4.266, 0.976, 16.366], [1.041, 9.407, 16.97], [0.175, 2.201, 14.464], [10.063, 6.475, 13.519], [7.914, 9.385, 16.022], [9.095, 4.92, 12.603], [5.718, 0.345, 20.929], [6.631, 8.244, 16.812], [6.948, 8.026, 12.18], [0.953, 0.11, 18.549], [1.587, 0.852, 15.563], [2.998, 4.852, 15.568], [5.914, 6.844, 13.251], [8.628, 8.412, 14.567], [2.814, 9.208, 16.434], [2.866, 5.797, 14.067], [8.719, 3.418, 14.302], [0.693, 8.113, 15.397], [6.064, 3.471, 19.432], [5.634, 2.203, 15.196], [2.309, 2.476, 17.446], [3.415, 2.858, 15.043], [2.882, 7.918, 14.601]]}, "structure_after_r2SCAN": {"cell_angstrom": [10.5, 10.5, 30.0], "elements": "O O O O O Si O Si O O O O Si O Si O Si O Si O O O O Si O Si Si Si O Si O O O Si O Si Si O Si Si O O Si O O Si O Si O O O O O O O Si Si O O O O Si O O O O O O Si O O Si O O O O Hf O Hf Hf Hf Hf O O O O O O O Hf O O O O O O Hf O Hf Hf O O O O O O Hf O O O O Hf O Hf O O O Hf O Hf O O O O Hf O O O O O Hf Hf Hf O O Hf Hf O O Hf O Hf Hf Hf O O Nb Tm O Nb Tm O O O O O Nb Nb O O O O O O Tm O O Tm", "tags": "111010001010100110011111111010010001111111010010001100111010000001000010112111222221212221211121221211112122112121212222221122122212111112112112111111111111111111111111", "positions_angstrom": [[3.601, 2.162, 9.895], [5.282, 8.384, 10.246], [4.84, 6.41, 11.776], [7.817, 4.798, 8.258], [0.23, 3.547, 12.648], [1.522, 1.25, 6.507], [5.402, 3.393, 8.001], [4.64, 0.647, 6.638], [7.502, 1.564, 10.942], [2.52, 8.545, 5.687], [4.056, 4.633, 10.052], [1.077, 5.396, 6.988], [4.233, 0.703, 9.637], [9.558, 6.74, 8.219], [8.636, 4.002, 7.102], [9.364, 0.965, 9.275], [3.696, 2.19, 15.831], [3.071, 0.876, 6.393], [10.462, 2.067, 8.861], [5.341, 3.014, 11.712], [1.098, 1.188, 12.25], [7.479, 6.933, 9.69], [9.7, 5.055, 16.581], [9.133, 3.686, 15.932], [9.95, 0.53, 14.07], [10.711, 7.964, 14.035], [6.101, 1.548, 11.762], [1.106, 8.886, 6.405], [7.762, 3.38, 16.75], [4.436, 5.568, 6.006], [0.708, 10.421, 5.944], [0.625, 2.8, 10.127], [4.964, 9.688, 6.005], [10.241, 6.297, 6.8], [1.336, 2.779, 5.902], [10.541, 10.472, 12.656], [4.112, 7.787, 11.224], [9.396, 10.36, 11.592], [3.945, 3.315, 10.973], [8.43, 0.355, 10.417], [2.776, 7.775, 10.261], [9.224, 5.235, 10.55], [2.011, 4.146, 6.534], [7.607, 9.556, 9.974], [1.316, 8.785, 8.031], [4.153, 4.334, 8.486], [2.642, 3.323, 11.931], [5.995, 3.208, 6.477], [0.04, 7.7, 6.022], [4.352, 5.691, 7.627], [2.153, 4.813, 15.956], [0.742, 9.042, 12.884], [7.597, 3.036, 6.371], [9.241, 5.176, 6.133], [2.964, 10.222, 9.587], [1.159, 2.741, 11.614], [6.878, 8.188, 10.472], [9.753, 3.099, 7.843], [6.342, 1.253, 13.284], [5.626, 4.54, 5.612], [3.855, 8.33, 7.926], [4.02, 8.399, 6.296], [4.667, 7.1, 5.56], [5.421, 1.825, 5.873], [1.115, 1.322, 8.052], [5.173, 0.493, 10.943], [2.792, 3.655, 7.887], [5.012, 0.698, 8.223], [2.661, 8.774, 8.948], [3.067, 4.83, 5.492], [3.959, 8.539, 12.665], [8.626, 5.834, 9.188], [10.423, 2.713, 16.328], [7.758, 6.709, 18.375], [3.126, 2.544, 24.47], [4.964, 6.346, 18.859], [5.111, 9.926, 20.298], [9.723, 9.011, 20.08], [8.375, 8.942, 24.042], [3.124, 6.355, 22.947], [1.375, 8.943, 24.045], [1.376, 3.691, 24.045], [8.376, 7.468, 22.654], [10.253, 0.883, 20.781], [1.374, 10.193, 22.46], [5.716, 7.906, 15.003], [1.376, 2.22, 22.655], [6.626, 7.796, 24.469], [1.376, 4.943, 22.462], [8.341, 7.433, 20.262], [10.123, 10.236, 24.416], [7.073, 5.512, 13.5], [2.949, 6.078, 20.716], [7.572, 0.859, 15.712], [10.124, 2.544, 24.468], [4.075, 3.471, 20.084], [4.876, 8.941, 24.046], [8.374, 2.219, 22.654], [6.21, 10.67, 17.396], [6.624, 6.355, 22.947], [7.721, 11.122, 18.489], [3.284, 8.833, 20.191], [9.888, 4.426, 19.08], [7.025, 8.969, 20.312], [3.125, 7.795, 24.471], [10.136, 10.125, 16.767], [6.624, 1.106, 22.944], [10.125, 7.794, 24.47], [5.361, 8.942, 18.222], [2.924, 0.812, 20.814], [4.873, 4.941, 22.464], [1.214, 9.982, 20.336], [8.374, 10.192, 22.459], [8.126, 4.696, 18.299], [4.873, 10.191, 22.461], [1.427, 8.37, 18.447], [3.122, 10.236, 24.419], [3.124, 1.106, 22.945], [1.375, 7.469, 22.656], [10.125, 1.107, 22.944], [6.625, 2.546, 24.469], [6.624, 4.987, 24.421], [4.827, 0.81, 18.818], [6.75, 6.351, 20.919], [8.375, 3.691, 24.045], [4.875, 2.219, 22.656], [1.686, 5.781, 18.533], [4.875, 7.468, 22.658], [8.373, 4.942, 22.462], [3.122, 4.986, 24.422], [1.066, 5.019, 20.345], [10.125, 6.356, 22.946], [8.353, 10.64, 20.294], [1.506, 3.276, 19.331], [3.73, 7.057, 16.745], [3.17, 2.03, 19.227], [5.291, 4.977, 20.311], [10.124, 4.985, 24.418], [10.105, 6.365, 20.821], [6.032, 7.345, 17.161], [6.625, 10.237, 24.418], [3.152, 7.191, 18.992], [1.019, 4.14, 17.501], [4.875, 3.691, 24.046], [5.757, 5.432, 16.45], [5.087, 1.359, 16.081], [1.5, 9.606, 17.119], [0.641, 2.275, 14.372], [10.52, 6.487, 13.493], [8.722, 9.884, 15.62], [9.196, 5.105, 12.646], [6.539, 0.872, 20.902], [7.432, 8.949, 16.677], [7.012, 7.983, 12.119], [1.639, 0.436, 18.528], [2.53, 1.564, 14.914], [3.96, 5.349, 15.725], [5.924, 6.899, 13.285], [9.203, 8.521, 14.438], [3.159, 9.762, 16.399], [3.997, 6.221, 14.142], [8.763, 3.474, 14.379], [1.273, 8.266, 15.27], [6.791, 4.028, 19.492], [6.579, 2.63, 14.851], [3.017, 2.699, 17.246], [4.454, 3.498, 15.085], [3.494, 8.382, 14.746]]}, "notes_on_the_results": {"known_limit": "Where our DFT code holds a lanthanide's 4f shell in the core, it uses pslibrary's PAW files with an added f projector. That projector was set by agreement with VASP, so a repeat in VASP isn't wholly independent. "}, "run_times": ["melt and quench of 2 cells with the learned potential PET-MAD, 64 runs (168 atoms): 2,195 to 6,364 s each on 4 vCPUs (AMD EPYC, Intel Xeon).", "r²SCAN relaxation in our DFT code, 128 runs (168 atoms): 156 to 834 s each on 16 vCPUs (AMD EPYC, Intel Xeon).", "HSE06 single point in our DFT code, 4 runs (168 atoms): 662 to 961 s each on 16 vCPUs (AMD EPYC)."]}